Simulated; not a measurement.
{"formula": "Y3TaN4", "space_group": "Cmmm", "property": "plasma frequency and Fermi velocity", "method": {"name": "r²SCAN", "program": "The DFT code and BoltzTraP2 26.3.1", "known_error": "In our tests on 28 metals, its plasma frequencies missed the measured ones by 13% in the median and were mostly too high, most of all in the magnets Fe and FeSn, at 1.7 and 2.6 times the measured."}, "notes": ["BoltzTraP2 interpolated the bands from 2184 irreducible k-points. The sums over the Fermi surface are at 300 K, without spin–orbit coupling. The plasma frequency is Drude's, unscreened. All electrons are taken to have one mean free path λ, which isn't calculated. Correlations that make electrons heavier are left out."], "structure": {"cell": {"a": 6.725, "b": 9.443, "c": 3.333}, "sites": [["Y", "2a", 0, 0, 0], ["Y", "4f", 0.25, 0.25, 0.5], ["Ta", "2b", 0.5, 0, 0], ["N", "4h", 0.2725, 0, 0.5], ["N", "4i", 0, 0.2668, 0]], "relaxed_in": "r²SCAN", "starting_structure": "a calculated one from the Alexandria database"}, "values": {"plasma_frequency_eV": 5.03, "rms_fermi_velocity_1e5_m_per_s": 7.67, "resistivity_times_mean_free_path_1e-16_ohm_m2": 15.6, "lowest_plasma_frequency_eV": 4.74, "highest_plasma_frequency_eV": 5.39, "resistivity_times_mean_free_path_along_best_axis_1e-16_ohm_m2": 14.2, "resistivity_times_mean_free_path_along_worst_axis_1e-16_ohm_m2": 17.3}, "ground_state": {"method": "r²SCAN", "program": "dft", "energy_above_hull_meV_per_atom": 67, "magnetic_order": "none"}, "notes_on_the_results": {"notes": ["The plasma frequency is 5.39 eV along b, 4.95 along c and 4.74 along a, with a root mean square of 5.03.", "The resistivity times λ is 14.2 × 10⁻¹⁶ Ω m² along b, 15.7 along c and 17.3 along a, with a harmonic mean of 15.6."]}, "run_times": {"this_property": ["r²SCAN single point with band energies (8 atoms, 432 k-points, bands at 126 k-points): 12 s on 4 vCPUs (Intel Xeon).", "r²SCAN single point with band energies, 6 runs (8 atoms, 432 k-points): from 7 s (bands at 336 k-points) to 19 s (bands at 2,184 k-points) on 16 vCPUs (AMD EPYC), summing to 57 s.", "BoltzTraP2, band interpolation and Boltzmann transport, 4 runs (8 atoms, 3 bands): from 7 s (126 irreducible k-points) to 25 s (2,184 irreducible k-points) on 4 vCPUs (AMD EPYC), summing to 48 s.", "Together these used 19 vCPU-minutes."]}}